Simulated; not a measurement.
{"formula": "Ca2Au3Ga5", "space_group": "Cmc2_1", "property": "Mössbauer parameters", "of": {"nucleus": "197Au"}, "method": {"name": "r²SCAN", "program": "dft", "known_error": "Those of linear gold(I) were 11 to 38% too small, and those of square-planar gold(III) up to 1.9 mm/s off, most of all where the measured one is near zero."}, "notes": ["Spin–orbit coupling is left out, which can move the gradients at and beside Au. In our tests it moved some heavy elements' by next to nothing, and Bi's in Bi₂Se₃ by over half.", "The line was fitted to shifts from −1.47 to +2.45 mm/s, so one outside that range may be further off."], "caution": "Some of these results are doubtful; see the notes after them.", "structure": {"cell": {"a": 4.453, "b": 25.118, "c": 6.909}, "sites": [["Ca", "4a", 0, 0.0145, 0], ["Ca", "4a", 0, 0.3245, 0.0194], ["Au", "4a", 0, 0.1064, 0.7255], ["Au", "4a", 0, 0.2764, 0.5271], ["Au", "4a", 0, 0.4464, 0.79], ["Ga", "4a", 0, 0.1057, 0.325], ["Ga", "4a", 0, 0.2068, 0.2263], ["Ga", "4a", 0, 0.2066, 0.8231], ["Ga", "4a", 0, 0.3805, 0.4846], ["Ga", "4a", 0, 0.4494, 0.1833]], "relaxed_in": "r²SCAN", "starting_structure": "a calculated one from the Alexandria database"}, "values": {"sites": {"Au1": {"isomer_shift_mm_per_s": null, "quadrupole_splitting_mm_per_s": 2.54, "Vzz_1e21_V_per_m2": 23.7, "asymmetry": 0.24, "Vzz_axis": "towards a neighbouring Ga"}, "Au2": {"isomer_shift_mm_per_s": null, "quadrupole_splitting_mm_per_s": -0.54, "Vzz_1e21_V_per_m2": -5.06, "asymmetry": 0.03, "Vzz_axis": "along a"}, "Au3": {"isomer_shift_mm_per_s": null, "quadrupole_splitting_mm_per_s": 1.42, "Vzz_1e21_V_per_m2": 13.4, "asymmetry": 0.07, "Vzz_axis": "towards a neighbouring Ga"}}}, "ground_state": {"method": "r²SCAN", "program": "dft", "energy_above_hull_meV_per_atom": 19, "magnetic_order": "none"}, "notes_on_the_results": {"notes": ["The parameters are for atoms at rest. Velocities are for the γ ray of 77.3 keV. The splitting has the sign of eQVzz, for the ground level's tabulated quadrupole moment Q of +547 mb (Stone, IAEA, INDC(NDS)-0833, 2021). A site's number counts its element's sites in the structure's order.", "At Au1 the isomer shift comes out as +4.49 mm/s.", "At Au2 the isomer shift comes out as +3.69 mm/s.", "At Au2, a coarser mesh of k-points changes the quadrupole splitting by 0.03 mm/s.", "At Au3 the isomer shift comes out as +4.30 mm/s.", "By Löwdin's projections in the DFT code, Au1's d orbitals hold 9.56 electrons, and dxy + dx²−y² − (dxz + dyz)/2 − dz² is −0.02, with z along the axis of Vzz; Au2's d orbitals hold 9.52 electrons, and dxy + dx²−y² − (dxz + dyz)/2 − dz² is +0.04, with z along the axis of Vzz; Au3's d orbitals hold 9.55 electrons, and dxy + dx²−y² − (dxz + dyz)/2 − dz² is 0.00, with z along the axis of Vzz. These counts move charge from anions to cations, so they compare only between sites with like neighbours, and to about 0.03 electron. A positive imbalance makes Vzz more positive, but uneven p orbitals, which aren't counted, often outweigh it.", "The isomer shift is against a source in Pt, from the density at the nucleus by a straight line that is fitted to the measured shifts of 12 sites. It misses those by nearly a fifth of their range, so the shift isn't given as a value.", "The remaining notes are on the crystal's structure and ground state.", "The crystal lies 19 meV per atom above another structure of this formula, one from Alexandria in space group Ibam."]}, "run_times": {"this_property": ["r²SCAN single point with electric field gradients (20 atoms, 560 k-points): 2.0 min on 16 vCPUs (Intel Xeon).", "r²SCAN single point with electric field gradients on a coarser k-mesh as a check (20 atoms, 288 k-points): 3.9 min on 4 vCPUs (Intel Xeon).", "r²SCAN single point (20 atoms, 288 k-points): 56 s on 16 vCPUs (Intel Xeon).", "Together these used 63 vCPU-minutes."]}}